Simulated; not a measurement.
{"film": "Ni", "face": "Ni(111)", "precursor": "Ni(dmap)2", "co_reactants": ["O2"], "abbreviations": {"Hdmap": "1-dimethylamino-2-propanol, C5H13NO", "dmap": "1-dimethylamino-2-propoxide, C5H12NO"}, "about": "A calculated cycle of thermal atomic layer deposition (ALD), in growth on one face of the film itself, so it says nothing of nucleation on another material. Its values are calculated, and use a measurement only where they say so. The precursor and the process may never have been tried, and volatility wasn't calculated. * marks an adsorbed species, (g) a gas and (s) a solid. Formulas show which atoms are joined, and no multiple bonds.", "caveat": "In rev-vdW-DF2's tests of this slab with Cl, CO and an adatom, a finer k-mesh than the energies' moved an energy of adsorption by up to 0.01 eV (0.8%), a wider cell (where the site was the same) by 0.007 eV (0.4%), and more held layers by 0.01 eV (0.6%), where the percentages are of those energies' mean size. r²SCAN+rVV10 makes the clean slab a stronger magnet than rev-vdW-DF2 does (0.81 μB an atom against 0.65), and can stand apart on it: counted from CH₄ and H₂, it puts a C atom 0.48 eV higher, against at most 0.13 on the pure metals without spin.", "series": ["Thermal ALD on Ni(111) with O2, in which the metal's precursor changes", "Thermal ALD on Ni(111) from Ni(dmap)2, in which the co-reactant changes", "Thermal ALD from Ni(dmap)2 and O2, in which the film or its face changes"], "conditions": "Ni(dmap)2 at 10 Pa for 2 s, then O2 at 100 Pa for 10 s, each followed by 5 s in vacuum.", "method": {"slab": "The slab was cut from the crystal at rev-vdW-DF2's lattice (a = 3.497 Å), and is 6.1 Å thick, with its lowest 50% of atoms held. It's a magnet in rev-vdW-DF2, with up to 0.7 μB on an atom, and the learned potentials that proposed its structures take no spin.", "dft": "Plane-wave PAW DFT in our DFT code. Each adsorbed fragment and each step was calculated alone on a slab about 11 to 14 Å wide. Learned potentials proposed poses and paths, and rev-vdW-DF2 gave the structures and the adsorbates' harmonic vibrations. r²SCAN+rVV10, optB88-vdW and RPBE are single points on those. optB88-vdW is close kin to rev-vdW-DF2, so their agreement shows little. RPBE has no dispersion, and can leave a molecule unbound on those structures, which acts as a false barrier to its landing, so its kinetics means little for bulky precursors.", "network": "The steps were listed by rule: the loss of each ligand, the scissions of small fragments, chosen transfers of H and of ligands, and the ways to volatile products. A step outside that list may be faster. A metal complex or silane that any of our cycles doses is taken only in the pose in which it lands, even where a step makes it on the face. Some have a form that is lower by 0.2 to about 2 eV, so such a step can be far too slow. A larger ligand breaks down only by the one or two routes that a rough search with the learned potential PET-MAD found easiest, and takes H in one order. That choice matters: for one Ru precursor, adding other cycles' carbon fragments cut the growth 7 to 600 times, and the precursor's own deposition thousands of times.", "rates": "Harmonic transition-state theory, on the adsorbates' own modes less a saddle's lowest, with those under 50 cm⁻¹ raised to that, and ideal gases with their full entropy. There's no tunnelling, and equivalent paths count once. Diffusion and a molecule's landing in its adsorbed state are assumed to have no barrier. An atom joins or leaves a solid, with no barrier, as a bare adatom. On a flat face a lone one usually lies well above the solid, so the last ligand may leave more easily at a real step or island. A metal atom can also do so with one of the face's O, as at a kink, and in a further run with one halogen. Either can give etching, which may or may not be real. Where DFT's layers of a compound film's own elements, or of Al or Zn, gather into islands, atoms also pass straight between those and the solids, which can speed etching as well as growth, though a step's values are a lone adatom's. Other atoms first have to leave theirs.", "simulation": "Our own mean-field rate equations, with 15 sites a nm² and nothing fitted to measurements, ran from the clean face for up to 100 cycles. Residues can go on building up for thousands, so even a growth that isn't marked as still changing may later fall, or stop. By-products never return, one with a metal, Si or B but no C or H leaves no faster than its vapour pressure in that functional allows (where it isn't also a reactant, and the calculated solids and 100 Pa of O2 can make it up; RPBE's is often many powers of ten above the others', and can give false etching), and the face keeps its structure. In a cycle, residues stay on top and block the face, and a solid that their chemical potentials favour is only noted. The precursor was also run by itself, on the steps that all its cycles on this face share, and once more with its metal's carbides, nitrides, oxides and phosphides free to grow and one atomic layer of the film within reach. Any carbon of its own can also become graphite, with no barrier, in a third such run, and in no other. In those three its own O, and its N except on a nitride, are crowded as its other fragments are. No other solid has a surface of its own, so the model can miss the growth of an oxide that ends a real window. The cycles ended sooner only where they repeated exactly, or were very slow to integrate. Any others are marked as still changing if their deposit varied by over 5% plus 0.005 atoms a nm² in the last 30, unless they swing. A swing's mean can depend on the time steps. Bare foreign adatoms that are under 1e-20 a site name no solid, unless the face also holds islands of them, or bare carbon chains.", "crowding": "A fragment's binding weakens as in DFT's layers of it, or of one with the same two or more atoms other than H, and steeply beyond the densest, which a small cell can make too sharp for a large ligand. Any other, and NH3, is raised by the layer's spreading pressure times its van der Waals footprint, and if it's volatile by at most its binding. Any attraction in DFT's layers is left out, unless single atoms gather into islands. A gas with a calculated vapour pressure counts as volatile above 1e-4 Pa, a sharp switch that can itself start or stop the growth. Only this cycle's own layers lend their curves, so another cycle on this face may crowd the same fragment differently. A molecule that may lie on top of the layer takes almost no room, so one that evaporates slowly can pile up past a layer. A metal complex's saddle is raised as its reactants are, and any other by the mean of its two sides. There are no hydrogen bonds between unlike species, so NH3 and H2O are hindered too much. In 5678 of our rev-vdW-DF2 calculations of a fragment or a saddle in a layer of another, made after this rule was chosen, the mean rise was 0.52 eV, and 0.80 eV by this rule, whose mean error was 0.50 eV (77% of the rises' mean size). 40% of those layers were of O, CO, Cl or F, and 75% on pure metals. A full layer can jam, since a step's products need their whole size in it, which can give a false lack of growth. Growth can be very sensitive to those sizes: making one residue 7% smaller cut one cycle's a hundredfold, and giving fragments that differ only in H their own sizes, in place of one, moved some onsets by over 200 K, in several functionals alike. The model also assumes that H crowds only H, that bare metal atoms crowd only each other, that a co-reactant's own O, N, halogen, Si, B, Al or Zn species crowd only each other (but for O beside a halide or oxide precursor), and that all the rest crowd each other. In DFT's layers those groups do crowd each other. The assumption stands in for a real layer's defects and for reactions on top of it, so the groups' amounts can add up to more than a real face holds. One further run has a single group. Where a layer was calculated in two cells, and its lone fragment binds more strongly in the wider one than in the narrower, that gain is left out, as is any smaller repulsion."}, "checks_against_measurements": ["This model missed our pass mark against published processes (70% of each outcome right, and temperatures within 50 K, better than guessing their median and 75% in order). So did an earlier version, whose cases guided its changes. It ran at its own doses, on flat faces, and is fitted to no case, but wasn't built blind to any. Growth counted, self-limited or not, at any temperature that the paper tried, unless one foreign solid stayed favoured. The figures are rev-vdW-DF2's. Its new cases are too few for a pass. Of 6 processes that grew the metal, it grew it in 3, but all of those are just old cases with one more dose. In 6 that grew an oxide or a nitride, it grew no metal, but nothing else either. For 7 precursors, its temperatures of decomposition were a mean 219 K from the published ones (42% of the absolute temperature; +162 K with its sign), or 120 K (23%; +40 K) if their carbon can become graphite, against 85 K for guessing their median. Many of the published ones are only upper bounds, and one is disputed. On the old cases, which are no test of the changes, it grew the metal in 19 of the 24 that did (RPBE in 4, and rev-vdW-DF2 in 2 if every adsorbate crowds every other), and wrongly in 3 of the 11 that didn't. It was off by 78 K (16%; +58 K) in 18 lowest reported temperatures of growth, against 47 K for guessing, and by 267 K (50%; +255 K) in 8 of decomposition, or 126 K (24%; +37 K) with graphite, against 86 K. Temperatures outside 50 to 650 °C count as those ends, and without graphite 9 of the 15 precursors didn't decompose below 650 °C. Most of the processes that grew the metal burn the ligands of Ru, Rh or Ir, and none confirms the model's growth from a chloride, or of a silicide or an aluminide.", "The model also missed our pass mark on published processes for Co, Cu, Ni, Pt, W and four nitrides, with no silicide or aluminide among them. They were listed beforehand, but the model was then changed after runs on closely related cycles, and a few weren't calculated. In rev-vdW-DF2 it grew the metal in 13 of 15 that did (7 if every adsorbate crowds every other, and 4 in RPBE), though two of those were only a Cu precursor's own decomposition. The count stayed at 13 until more of nitrogen's steps were added, which made it 14, but that came after these results had been seen, so the gain is no test. It grew the metal in just 2 of 12 more that had been set aside as poorer tests. It grew a conducting nitride in 2 of 10 that did, and only from 450 °C. Of 28 that gave an oxide, another nitride or nothing, it wrongly grew the conductor in 11 (4 with that crowding), and nothing in 14. With O₂ or O₃ as the only co-reactant, all 12 processes of Co, Cu, Ni and W really gave oxides, but it gave the metal in 7. It was off by a mean 122 K (23% of the absolute temperature; +89 K with its sign) in 11 lowest reported temperatures of growth, most of all on the nitrides, against 79 K for guessing their median. In 11 temperatures of decomposition, many only bounds and none on Cu or Ni, it was off by 264 K (51%; +264 K), or 135 K (26%; +84 K) with graphite, against 66 K. Those figures count as 650 °C the 2 that didn't grow below that, and the 7 that didn't decompose (1 with graphite).", "Against the tabulated enthalpies of 26 whole reactions of 12 precursors (halides, carbonyls and RuO₄), for each molecule of precursor, the mean absolute error was 1.57 eV (47% of the mean size) in rev-vdW-DF2, 1.59 (47%) in r²SCAN+rVV10, 1.94 (57%) in optB88-vdW and 1.76 (52%) in RPBE. Every one was too far uphill in every method, so the methods' spread doesn't show this error. VASP repeated three of them in all but RPBE, and was a further 0.05 to 0.36 eV uphill (2% to 13% of the error). In rev-vdW-DF2, 93 differences between them of over 0.3 eV (5.1 on average) were 15% off, and 95% had the right sign. So rev-vdW-DF2 missed our pass mark (0.5 eV and 15%). For 3 that burn two precursors' ligands, the mean absolute error was 5.53 eV (8.9% of the mean size) in rev-vdW-DF2, 4.46 (7.1%) in r²SCAN+rVV10, 5.67 (9.1%) in optB88-vdW and 4.88 (7.8%) in RPBE. So rev-vdW-DF2 missed our pass mark (the same).", "Against 15 barriers of small molecules on Ru, Rh, Ir and NiAl, derived from measurements (three are those of functionals that match molecular beams, one of them RPBE), the mean absolute error was 0.41 eV (46% of the mean size) in rev-vdW-DF2, 0.50 (55%) in r²SCAN+rVV10, 0.35 (39%) in optB88-vdW and 0.16 (18%) in RPBE. On average rev-vdW-DF2 put the 7 from the gas 0.56 eV (77%) too low, the 5 splittings on the surface 0.29 eV (31%) too low and the 3 recombinations 0.28 eV (22%) too high. In rev-vdW-DF2, 29 differences between them of over 0.2 eV (0.87 on average) were 58% off, and 86% had the right sign. So rev-vdW-DF2 missed our pass mark (0.2 eV and 25%, with differences under 50% off and 85% right in sign). RPBE met it. Trends between faces are barely tested. No measured case had a halogen, a precursor or a large ligand, or was on Mo or a silicide.", "Against 9 binding energies of H, O and small molecules on Ru, Rh and Ir, derived from measurements, the mean absolute error was 0.33 eV (29% of the mean size) in rev-vdW-DF2, 0.49 (43%) in r²SCAN+rVV10, 0.33 (29%) in optB88-vdW and 0.29 (25%) in RPBE. In rev-vdW-DF2, all of them were too strong. RPBE's error is mostly that of NH₃ and two alkanes, which it binds too weakly or not at all. In rev-vdW-DF2, 7 differences between them of over 0.2 eV (0.61 on average) were 25% off, and 100% had the right sign. So rev-vdW-DF2 missed our pass mark (0.2 eV and 25%, with differences under 50% off and 85% right in sign). Trends between faces are barely tested. No measured case had a halogen, a precursor or a large ligand, or was on Mo or a compound."], "this_network": {"fragments": 88, "steps": {"with a saddle": 168, "with no saddle on their lowest proposed path": 2, "with an estimated top": 1}, "layers": 17}, "how_steps_are_given": "Each functional's list is the reaction energy and the barrier (electronic, in eV), and log10 of the rate constant per second at 200, 300 and 400 °C. All are for the bare face, and count from reactants that lie apart, so crowding changes them. A rate is the constant times each reactant's coverage, and a landing's is for one site at its dose's pressure. The bonds and the prefactor are rev-vdW-DF2's, and the prefactor goes with the electronic barrier at 300 °C. The lists of fastest steps rank only scissions, chosen transfers and desorption, and not additions or most other reverse steps, which may be faster.", "cycle": {"simulation": "rev-vdW-DF2's at 250 °C", "outcome": "growth; the deposit rises steeply with a longer dose of Ni(dmap)2, to several layers", "its last cycle's balance for each Ni atom, to two figures, without traces but with side reactions, which an endless supply of gas can make huge": "Ni(dmap)2(g) + 0.94 O2(g) → Ni(s) + 1.8 CH3N(CH3)CH2C(CH3)O(g) + 0.87 CO2(g) + 0.22 HCN(g) + 1.7 H2(g) + 0.36 H2O(g)", "route": "One closed route along that cycle's net flows, for one unit of Ni. Others run beside it, so its net reaction needn't be the balance. On balance this route takes up no O2.", "net": {"reaction": "Ni(dmap)2(g) → Ni(s) + 2 CH3N(CH3)CH2C(CH3)O(g) + H2(g)", "electronic energy, and free energy at 200, 300 and 400 °C with each gas at 1 bar, in eV": {"rev-vdW-DF2": [1.03, -1.21, -1.61, -2.01], "r²SCAN+rVV10": [1.39, -0.84, -1.24, -1.64], "optB88-vdW": [1.13, -1.11, -1.51, -1.9], "RPBE": [0.17, -2.07, -2.47, -2.86]}, "agreement": "The functionals agree on the sign at 300 °C, where they differ by up to 1.23 eV, or 72% of its mean size.", "by_other_methods": {"about": "Enthalpy at 298 K, partly from measurement. The gases and the solid's free atoms are in each method, in Gaussians, with rev-vdW-DF2's vibrations. The atoms condense by their elements' measured enthalpies of sublimation (CRC Handbook, 2000), and a compound forms from its elements in rev-vdW-DF2. It has no spin–orbit coupling, whose lowering of a heavy atom would put deposition further downhill. No rate or simulation uses it. Against the tabulated enthalpies of 12 reductions of gaseous halides and oxides by H₂, the mean absolute error was 0.46 eV (20% of the mean size) in ωB97M-V, 0.55 (23%) in ωB97M(2) and 0.35 (15%) in CCSD(T). So ωB97M-V missed our pass mark (0.5 eV and 15%). On the 26 reactions by which the slabs' methods were checked, the mean absolute error was 0.72 eV (21% of the mean size) in ωB97M-V, 0.85 (25%) in ωB97M(2) and 0.32 (9.4%) in CCSD(T). On the 3 that burn ligands, the mean absolute error was 1.68 eV (2.7% of the mean size) in ωB97M-V, 1.68 (2.7%) in ωB97M(2) and 0.32 (2.1%) in CCSD(T) (on the 1 that gave a value). No scored case had Rh or Ir. The double hybrid ωB97M(2) can break down on Ni and Co complexes: it gives 4.0 eV for Ni(CO)4 → Ni + 4 CO, over twice CCSD(T)'s 1.9. No scored case had Co.", "enthalpy_at_25_°C_eV": {"CCSD(T)": 1.46, "ωB97M-V": 0.66, "ωB97M(2)": 1.64}}}, "doses": [{"dose": "Ni(dmap)2", "sum": "Ni(dmap)2(g) → Ni(s) + 2 CH3N(CH3)CH2C(CH3)O(g) + H2(g)", "steps": [{"step": "Ni(dmap)2(g) → Ni(dmap)2*", "rev-vdW-DF2": [-2.28, 0.0, 3.7, 3.7, 3.6], "r²SCAN+rVV10": [-2.98, 0.0, 3.7, 3.7, 3.6], "optB88-vdW": [-2.53, 0.0, 3.7, 3.7, 3.6], "RPBE": [0.22, 0.22, -3.9, -3.4, -3.0]}, {"step": "Ni(dmap)2* → Ni(CH3N(CH3)CH2C(CH3)O)(dmap)* + H*", "rev-vdW-DF2": [-0.42, 0.79, 7.4, 8.6, 9.5], "r²SCAN+rVV10": [-0.34, 1.04, 4.7, 6.4, 7.7], "optB88-vdW": [-0.31, 0.86, 6.6, 8.0, 9.0], "RPBE": [0.09, 0.63, 9.1, 10.0, 10.7], "bonds_at_the_saddle": "C–H 1.68 Å", "log10_prefactor": 15.6}, {"step": "Ni(CH3N(CH3)CH2C(CH3)O)(dmap)* → Ni(dmap)* + CH3N(CH3)CH2C(CH3)O*", "note": "Its lowest proposed path had no saddle. Any further barrier is the height of a pose on that path over the lowest one.", "rev-vdW-DF2": [0.13, 0.61, 7.5, 8.7, 9.6], "r²SCAN+rVV10": [0.05, 0.53, 8.3, 9.4, 10.2], "optB88-vdW": [0.16, 0.57, 7.9, 9.0, 9.9], "RPBE": [-0.26, 0.49, 8.8, 9.8, 10.5], "log10_prefactor": 14.1}, {"step": "CH3N(CH3)CH2C(CH3)O* → CH3N(CH3)CH2C(CH3)O(g)", "times": "2", "rev-vdW-DF2": [1.6, 1.6, 3.7, 6.5, 8.5], "r²SCAN+rVV10": [2.11, 2.11, -1.7, 2.1, 4.8], "optB88-vdW": [1.68, 1.68, 2.9, 5.9, 7.9], "RPBE": [-0.38, 0.0, 13.0, 13.1, 13.1], "log10_prefactor": 20.6}, {"step": "2 H* → H2*, with no saddle by assumption", "note": "Many starts of H2* fell apart as they relaxed on the learned potential PET-MAD, so the simulation lets it split and rejoin with no saddle, beside any path that has one. DFT didn't test that.", "reaction_energy_eV": {"rev-vdW-DF2": 0.82, "r²SCAN+rVV10": 0.85, "optB88-vdW": 0.79, "RPBE": 0.76}}, {"step": "H2* → H2(g)", "rev-vdW-DF2": [0.26, 0.26, 11.8, 12.2, 12.4], "r²SCAN+rVV10": [0.35, 0.35, 10.9, 11.4, 11.7], "optB88-vdW": [0.2, 0.2, 12.5, 12.7, 12.9], "RPBE": [0.0, 0.0, 13.0, 13.1, 13.1], "log10_prefactor": 14.4}, {"step": "NiO(dmap)* → NiO* + dmap*", "note": "Its top is the highest of several saddles.", "rev-vdW-DF2": [0.64, 1.17, 0.3, 2.4, 3.9], "r²SCAN+rVV10": [0.51, 1.17, 0.3, 2.4, 3.9], "optB88-vdW": [0.66, 1.17, 0.3, 2.4, 3.9], "RPBE": [1.03, 1.53, -3.6, -0.8, 1.2], "bonds_at_the_saddle": "Ni–O 3.01 Å", "log10_prefactor": 12.7}, {"step": "dmap* → CH3N(CH3)CH2C(CH3)O* + H*", "rev-vdW-DF2": [0.16, 0.87, 5.5, 6.9, 7.9], "r²SCAN+rVV10": [0.29, 1.0, 4.2, 5.8, 7.0], "optB88-vdW": [0.25, 0.97, 4.5, 6.1, 7.2], "RPBE": [0.39, 1.01, 4.1, 5.7, 6.8], "bonds_at_the_saddle": "C–H 1.50 Å", "log10_prefactor": 14.6}, {"step": "NiO* → Ni(s) + O*, as at a kink, with no saddle by assumption", "reaction_energy_eV": {"rev-vdW-DF2": -1.32, "r²SCAN+rVV10": -1.31, "optB88-vdW": -1.27, "RPBE": -1.27}}, {"step": "Ni(dmap)* + O* → NiO(dmap)*", "rev-vdW-DF2": [-0.18, 0.14, 11.2, 11.5, 11.7], "r²SCAN+rVV10": [-0.26, 0.11, 11.5, 11.7, 11.9], "optB88-vdW": [-0.18, 0.12, 11.4, 11.6, 11.8], "RPBE": [-0.03, 0.19, 10.7, 11.0, 11.3], "bonds_at_the_saddle": "Ni–O 2.39 Å", "log10_prefactor": 12.7}]}]}, "competing_reactions": {"fastest_steps_of_each_reactant_and_ligand": {"Ni(dmap)2*": [{"step": "Ni(dmap)2* → Ni(CH3N(CH3)CH2C(CH3)O)(dmap)* + H*", "values": "as above"}, {"step": "Ni(dmap)2* → Ni(CH3N(CH2)CH2CH(CH3)O)(dmap)* + H*", "rev-vdW-DF2": [-0.37, 0.81, 5.6, 6.8, 7.7], "r²SCAN+rVV10": [-0.42, 0.89, 4.8, 6.2, 7.2], "optB88-vdW": [-0.21, 0.92, 4.5, 5.9, 6.9], "RPBE": [0.2, 1.14, 2.1, 4.0, 5.3], "bonds_at_the_saddle": "C–H 1.53 Å", "log10_prefactor": 14.0}, {"step": "Ni(dmap)2* + H* → Ni(dmap)* + Hdmap*", "note": "Its top is the highest of several saddles.", "rev-vdW-DF2": [0.39, 0.95, 4.1, 5.8, 7.0], "r²SCAN+rVV10": [0.66, 1.14, 2.0, 4.1, 5.5], "optB88-vdW": [0.41, 0.99, 3.7, 5.4, 6.7], "RPBE": [-0.14, 1.03, 3.2, 5.0, 6.3], "bonds_at_the_saddle": "Ni–O 1.96 Å, O–H 1.44 Å", "log10_prefactor": 14.1}, {"step": "Ni(dmap)2* → Ni(dmap)2(g)", "rev-vdW-DF2": [2.28, 2.28, -6.0, -1.9, 1.1], "r²SCAN+rVV10": [2.98, 2.98, -13.4, -7.9, -4.1], "optB88-vdW": [2.53, 2.53, -8.7, -4.0, -0.8], "RPBE": [-0.22, 0.0, 13.0, 13.1, 13.1], "log10_prefactor": 18.2}], "O2*": [{"step": "O2* → 2 O*", "rev-vdW-DF2": [-3.28, 0.04, 12.4, 12.4, 12.5], "r²SCAN+rVV10": [-3.46, 0.01, 12.7, 12.7, 12.7], "optB88-vdW": [-3.27, 0.04, 12.3, 12.4, 12.4], "RPBE": [-3.09, 0.07, 12.0, 12.1, 12.2], "bonds_at_the_saddle": "O–O 1.51 Å", "log10_prefactor": 12.7}, {"step": "O2* → O2(g)", "rev-vdW-DF2": [1.67, 1.67, -0.8, 2.2, 4.2], "r²SCAN+rVV10": [1.82, 1.82, -2.5, 0.8, 3.1], "optB88-vdW": [1.73, 1.73, -1.4, 1.7, 3.8], "RPBE": [0.91, 0.91, 7.3, 8.9, 10.0], "log10_prefactor": 16.9}], "dmap*": [{"step": "dmap* → CH3N(CH3)CH2C(CH3)O* + H*", "values": "as above"}, {"step": "dmap* → CH3N(CH2)CH2CH(CH3)O* + H*", "rev-vdW-DF2": [0.04, 0.88, 5.1, 6.4, 7.4], "r²SCAN+rVV10": [0.11, 0.9, 4.9, 6.3, 7.3], "optB88-vdW": [0.13, 0.99, 3.9, 5.5, 6.6], "RPBE": [0.28, 1.08, 2.9, 4.6, 5.9], "bonds_at_the_saddle": "C–H 1.53 Å", "log10_prefactor": 14.2}, {"step": "dmap* + O* → CH3N(CH2)CH2CH(CH3)O* + OH*", "rev-vdW-DF2": [0.26, 1.46, -0.9, 1.6, 3.3], "r²SCAN+rVV10": [0.15, 1.28, 1.1, 3.2, 4.6], "optB88-vdW": [0.32, 1.55, -1.7, 0.8, 2.6], "RPBE": [0.46, 1.68, -3.1, -0.3, 1.7], "bonds_at_the_saddle": "C–H 1.50 Å, H–O 1.23 Å", "log10_prefactor": 14.4}]}, "the_precursor_alone": {"about": "One dose and purge of the precursor on the clean face at 400 °C, in rev-vdW-DF2's simulation.", "gases_given_off_less_taken_up_per_nm2": {"CH3N(CH3)CH2C(CH3)O(g)": 92, "H2(g)": 63, "Ni(dmap)2(g)": -48, "HCN(g)": 3.1, "CO(g)": 2.8, "CO2(g)": 0.14, "C2H2(g)": 0.03}, "left_on_each_nm2": {"C2*": 4.7, "C*": 0.093}, "one_of_its_routes": "Ni(dmap)2(g) → Ni(s) + 2 CH3N(CH3)CH2C(CH3)O(g) + H2(g)", "steps": [{"step": "Ni(dmap)2(g) → Ni(dmap)2*", "values": "as above"}, {"step": "Ni(dmap)2* → Ni(CH3N(CH3)CH2C(CH3)O)(dmap)* + H*", "values": "as above"}, {"step": "Ni(CH3N(CH3)CH2C(CH3)O)(dmap)* → Ni(dmap)* + CH3N(CH3)CH2C(CH3)O*", "values": "as above"}, {"step": "Ni(dmap)* → Ni(CH3N(CH3)CH2C(CH3)O)* + H*", "rev-vdW-DF2": [0.11, 0.9, 5.8, 7.2, 8.2], "r²SCAN+rVV10": [0.34, 1.04, 4.4, 6.0, 7.2], "optB88-vdW": [0.17, 0.95, 5.3, 6.8, 7.8], "RPBE": [0.05, 0.99, 4.9, 6.4, 7.5], "bonds_at_the_saddle": "C–H 1.62 Å", "log10_prefactor": 15.1}, {"step": "Ni(CH3N(CH3)CH2C(CH3)O)* → Ni* + CH3N(CH3)CH2C(CH3)O*", "rev-vdW-DF2": [0.37, 0.68, 3.7, 4.9, 5.8], "r²SCAN+rVV10": [0.16, 0.35, 7.2, 7.8, 8.2], "optB88-vdW": [0.4, 0.71, 3.4, 4.7, 5.6], "RPBE": [1.12, 1.53, -5.4, -2.6, -0.6], "bonds_at_the_saddle": "Ni–O 2.56 Å", "log10_prefactor": 10.9}, {"step": "CH3N(CH3)CH2C(CH3)O* → CH3N(CH3)CH2C(CH3)O(g)", "times": "2", "values": "as above"}, {"step": "2 H* → H2*, with no saddle by assumption", "values": "as above"}, {"step": "H2* → H2(g)", "values": "as above"}, {"step": "Ni* → Ni(s)", "reaction_energy_eV": {"rev-vdW-DF2": -1.17, "r²SCAN+rVV10": -1.26, "optB88-vdW": -1.11, "RPBE": -1.05}}]}, "by_thermodynamics": {"about": "Each reactant's most favourable overall reaction by itself or with the film, whatever its rate, among the calculated solids and this network's gases, by rev-vdW-DF2's free energy at 300 °C.", "Ni(dmap)2": {"reaction": "Ni(dmap)2(g) → Ni(s) + 3 C(s) + CO2(g) + N2(g) + 6 CH4(g)", "electronic energy, and free energy at 200, 300 and 400 °C with each gas at 1 bar, in eV": {"rev-vdW-DF2": [-3.19, -8.85, -9.89, -10.92], "r²SCAN+rVV10": [-3.03, -8.68, -9.73, -10.75], "optB88-vdW": [-3.25, -8.9, -9.94, -10.97], "RPBE": [-5.11, -10.76, -11.8, -12.83]}, "agreement": "The functionals agree on the sign at 300 °C, where they differ by up to 2.07 eV, or 20% of its mean size."}, "O2": {"reaction": "2 Ni(s) + O2(g) → 2 NiO(s)", "electronic energy, and free energy at 200, 300 and 400 °C with each gas at 1 bar, in eV": {"rev-vdW-DF2": [-2.99, -2.14, -1.96, -1.79], "r²SCAN+rVV10": [-5.02, -4.16, -3.99, -3.82], "optB88-vdW": [-3.4, -2.54, -2.37, -2.2], "RPBE": [-2.08, -1.22, -1.05, -0.88]}, "agreement": "The functionals agree on the sign at 300 °C, where they differ by up to 2.94 eV, or 126% of its mean size."}}, "decomposition_in_the_gas": {"method": "Single points in Gaussian bases in our DFT code, on PBE0-D3(BJ) structures, for the single steps that a search with the learned potential OrbMol-v2 found likeliest. Saddles have transition-state theory's rates, and bonds that break without one a ceiling, from rejoining at every collision. The rates are for 10 Pa of the vapour in 100 Pa of N2, and are forward ones alone, so less is lost where the products rejoin. Surfaces, chains and routes of several steps aren't counted, and can be far faster. Against 5 measured rates of silanes' and aluminium alkyls' eliminations at high pressure, the rates were off by a mean factor of 18.1 in ωB97M-V, 19.8 in PBE0-D3(BJ) and 86.0 in r²SCAN-D4. As free-energy barriers, in ωB97M-V, 8 differences between them of over 0.2 eV (0.68 on average) were 29% off, and 100% had the right sign. So ωB97M-V missed our pass mark (tenfold, with differences under 50% off and 85% right in sign). No transition metal's rate was checked, nor the slowing at low pressure. These rates aren't in the simulation.", "Ni(dmap)2": {"fastest_at_400_°C": "Ni(dmap)2 → NiH(dmap) + CH3N(CH3)CH2C(CH3)O", "doubts": ["Some of these results are doubtful; see the notes after them."], "log10 of the calculated channels' forward rate per second at 200, 300 and 400 °C": {"ωB97M-V": [-4.7, -1.4, 0.9], "PBE0-D3(BJ)": [-3.3, -0.3, 1.9], "r²SCAN-D4": [-3.3, 0.2, 2.5], "ωB97M(2)": [-8.7, -3.2, 0.1], "CCSD(T)": [-6.8, -1.6, 0.8]}, "notes_on_the_results": {"doubts": ["The total lacks Ni(dmap)2 → Ni(dmap)(CH3) + CH3N(CH3)CH2CHO, which has no rate but may be faster.", "The fastest channel, Ni(dmap)2 → NiH(dmap) + CH3N(CH3)CH2C(CH3)O, needs a change of spin, so its real rate may be lower by many powers of ten.", "ωB97M-V's energy of Ni(dmap)2 → NiH(dmap) + CH3N(CH3)CH2C(CH3)O is 44 kJ/mol below CCSD(T)'s 293 (both electronic), so the main value is unsure.", "The energy of Ni(dmap)2 → NiH(dmap) + CH3N(CH3)CH2C(CH3)O by ωB97M(2) lies 49 kJ/mol outside the other functionals' 243 to 262 (all electronic). Either side may be wrong."]}}, "O2": {"fastest_at_400_°C": "O2 → 2 O", "log10 of a ceiling on the calculated channels' forward rate per second at 200, 300 and 400 °C": {"ωB97M-V": [-48.3, -38.7, -32.0], "PBE0-D3(BJ)": [-49.1, -39.4, -32.5], "r²SCAN-D4": [-51.4, -41.2, -34.1], "ωB97M(2)": [-47.9, -38.4, -31.7], "CCSD(T)": [-45.8, -36.6, -30.2]}}}}, "simulated_growth": {"about": "Simulated every 25 °C. Growth is the metal's atoms a nm² in the last cycle, and counts from 0.15. It's unlimited, as in chemical vapour deposition, if it's over 30 or if a dose of the precursor by itself still deposits over a quarter as much after 200 to 1,900 s of it, on the shared steps, which lack any traps or routes that this cycle's add. That deposit may then still be changing, by tenfold or more. What one reactant deposits otherwise is named at about that share, and etching is a net loss of the metal. Such rates assume an endless supply of gas. Self-limited growth needn't be saturated, since the cycle may clear the residues that stop a reactant by itself. A window is where growth is self-limited, the metal's share of the deposit is within 9 at.% of the film's, the precursor doesn't go on depositing with its residues, and no foreign solid is named. One is named only if it's favoured at the end of every dose (in unlimited growth, of the precursor's), among the elements and the incomplete set of compounds, nearly all binary, that were calculated. The face also has to hold over one atom a nm² of each of its foreign elements, even if only in whole ligands, so a solid may be favoured within a window too. Of several, the one that gains most for each of its atoms is named, though another may be more stable. Wherever growth passed those tests as self-limited, up to five cycles were also run with the precursor's dose 100 times as long, and likewise with that of any co-reactant with Al or Zn. The precursor's part of a deposit is its metal, and that co-reactant's is all the rest. Unless that part was then under 4.5 atoms a nm², or under 7.5 times the usual growth, whole runs followed with the dose 10 and 100 times as long, and one that swings gives its mean. A rise from one length to the next is steep if each usual dose's length adds over 0.15 atoms a nm², and over a quarter of the usual growth. Growth doesn't count as self-limited where that part passes 45 atoms a nm² (80 for the precursor on a metal, with a co-reactant of Si or B, or with one of Al or Zn where the precursor alone deposits under 0.15) with or after a steep rise, even if it then levels off. Where the hundredfold dose gave under 45, but over 13.5 and over 22.5 times the usual growth, a dose 1,000 times as long was run too, which counts only if its own rise is steep. All those runs start from the clean face, which a longer dose can poison sooner, so a rise can be missed. The amounts are given up to 400 °C, and not for the further runs. All four functionals put every checked deposition from a halide, a carbonyl or RuO4 too far uphill, by about half of its enthalpy's mean size, so a lack of growth, or etching, may be false even where they agree.", "doubt": "With O2 or O3 alone, all 12 checked published processes of Co, Cu, Ni and W gave oxides, which can't grow in these cycles, so the growth of metallic Ni is probably false. With no Hubbard U, rev-vdW-DF2 forms NiO from its elements with a static energy of -1.50 eV, 40% less in size than r²SCAN+rVV10's -2.51, so it may miss an oxide. The precursor's carbon has no sink in the model's main runs, so any that stays shuts the face, and limits the growth by assumption. A lack of deposition by the precursor alone, or a window's upper end, is therefore no sign that it's stable. In the other limit, if its carbon can also become graphite with no barrier, which may be too easy, the precursor alone first goes on depositing at 150 °C in rev-vdW-DF2. Only bare C atoms and chains become graphite, so any other fragments can jam the face, and delay that by over 100 K. NiO leaves as fast as its vapour pressure in the model allows at 550 to 650 °C in RPBE. That rate is an upper bound, and the pressure can be several powers of ten off, so any etching, onset or end of growth there is unsure. Near or below the simulated amounts of O*, DFT's layers rebuild the face or react, so their saturation is unsure, and a real face may go on reacting.", "rev-vdW-DF2": {"outcomes": {"50 to 150 °C": "no growth of Ni, with solid NiO favoured", "175 to 225 °C": "no growth of Ni, with solid NiO favoured; the precursor by itself deposits more if its residues can form Ni3C (which is unstable to its elements at 300 °C, and so stands for an impure film)", "250 °C": "growth; the deposit rises steeply with a longer dose of Ni(dmap)2, to several layers", "275 to 575 °C": "unlimited growth, with solid C favoured", "600 to 650 °C": "unlimited growth, with solid C favoured; the precursor by itself deposits more if its residues can form Ni3C (which is unstable to its elements at 300 °C, and so stands for an impure film)"}, "°C": [100, 150, 200, 250, 300, 350, 400], "Ni in a cycle": [0, 0, 0, 2.9, 43, 58, 70], "Ni from the precursor alone, with no sink for its carbon": [0, 0, 0, 0.0098, 0.024, 0.048, 0.12], "the same if its residues can form solids": [0, 0, 0.37, 0.51, 0.67, 0.75, 0.88], "Ni from the precursor alone, if its residues can form solids, and its carbon graphite, with no barrier": [0, 0.19, 0.34, 0.46, 0.6, 0.7, 0.84], "atoms a nm² in a cycle with longer doses of Ni(dmap)2": {"250 °C": {"times as long": [1, 10, 100], "Ni": [2.9, 45, 59]}}, "C left in broken ligands by its first dose": [11, 11, 11, 9.6, 7.8, 8.6, 9.5], "at_225_°C_where_the_cycles_give_no_growth": {"left_on_each_nm2": {"O*": 9.5, "NiO(dmap)*": 2.4, "CN*": 0.088}, "most_limiting_step": "The face is still slowly filling with C and O, of which the doses remove less than they bring."}}, "r²SCAN+rVV10": {"outcomes": {"50 to 175 °C": "no growth of Ni, with solid NiO favoured", "200 °C": "self-limited growth, with solid NiO favoured", "225 to 650 °C": "self-limited growth"}, "°C": [100, 150, 200, 250, 300, 350, 400], "Ni in a cycle": [0, 0, 2.9, 2.9, 2.7, 3.1, 4.5], "Ni from the precursor alone, with no sink for its carbon": [0, 0, 0, 0, 0, 0, 0], "Ni from the precursor alone, if its residues can form solids, and its carbon graphite, with no barrier": [0.021, 0.028, 1.9, 11, 120, 1100, 7400], "C left in broken ligands by its first dose": [11, 12, 11, 9.3, 9.0, 9.1, 9.5], "at_175_°C_where_the_cycles_give_no_growth": {"left_on_each_nm2": {"O*": 12, "NiO(dmap)*": 2.1, "CN*": 0.85}}}, "optB88-vdW": {"outcomes": {"50 to 150 °C": "no growth of Ni, with solid NiO favoured", "175 to 250 °C": "no growth of Ni, with solid NiO favoured; the precursor by itself deposits more if its residues can form Ni3C (which is unstable to its elements at 300 °C, and so stands for an impure film)", "275 °C": "growth; the deposit rises steeply with a longer dose of Ni(dmap)2, to several layers; the precursor by itself deposits more if its residues can form Ni3C (which is unstable to its elements at 300 °C, and so stands for an impure film)", "300 to 650 °C": "unlimited growth, with solid C favoured"}, "°C": [100, 150, 200, 250, 300, 350, 400], "Ni in a cycle": [0, 0, 0, 0, 51, 70, 87], "Ni from the precursor alone, with no sink for its carbon": [0.024, 0, 0.021, 0.27, 0.66, 3.6, 12], "the same if its residues can form solids": [0.024, 0, 0.84, 2.0, 3.5, 4.1, 4.4], "Ni from the precursor alone, if its residues can form solids, and its carbon graphite, with no barrier": [0.024, 0.25, 0.8, 1.8, 2.9, 3.6, 4.0], "atoms a nm² in a cycle with longer doses of Ni(dmap)2": {"275 °C": {"times as long": [1, 10, 100], "Ni": [3.9, 65, 150]}}, "C left in broken ligands by its first dose": [11, 11, 11, 10, 7.4, 8.9, 9.4], "at_250_°C_where_the_cycles_give_no_growth": {"left_on_each_nm2": {"O*": 9.5, "NiO(dmap)*": 2.0, "CN*": 1.3}, "most_limiting_step": "The face is still slowly filling with C and O, of which the doses remove less than they bring."}}, "RPBE": {"outcomes": {"50 to 200 °C": "no growth of Ni, with solid NiO favoured", "225 to 575 °C": "no growth of Ni", "600 to 650 °C": "etching"}, "°C": [100, 150, 200, 250, 300, 350, 400], "Ni in a cycle": [0, 0, 0, 0, 0, 0, 0], "Ni from the precursor alone, with no sink for its carbon": [0, 0, 0, 0, 0, 0, 0], "Ni from the precursor alone, if its residues can form solids, and its carbon graphite, with no barrier": [0, 0, 0, 0, 0, 0, 0], "C left in broken ligands by its first dose": [0, 0, 0, 0, 0, 0, 0], "at_400_°C_where_the_cycles_give_no_growth": {"left_on_each_nm2": {"O*": 5.8}, "most_limiting_step": "Ni(dmap)2* → Ni(CH3N(CH3)CH2C(CH3)O)(dmap)* + H*, in the dose and purge of Ni(dmap)2. Its barrier on the bare face is 0.63 eV. Made ten times faster both ways, it raises the growth a few cycles later from 0.0001 to 0.00099, the most of 9 tried that pile up no residue. Over the last 20 of 200 more cycles the mean growth is 0.00099 with that haste, and 0.0001 without."}}, "rev-vdW-DF2, if every adsorbate crowds every other": {"50 to 100 °C": "no growth of Ni, with solid NiO favoured", "125 to 175 °C": "no growth of Ni, with solid C favoured", "200 to 225 °C": "no growth of Ni, with solid C favoured; the precursor by itself deposits more if its residues can form Ni3C (which is unstable to its elements at 300 °C, and so stands for an impure film)", "250 to 400 °C": "no growth of Ni, with solid NiO favoured; the precursor by itself deposits more if its residues can form Ni3C (which is unstable to its elements at 300 °C, and so stands for an impure film)", "425 to 650 °C": "no growth of Ni; the precursor by itself deposits more if its residues can form Ni3C (which is unstable to its elements at 300 °C, and so stands for an impure film)"}}, "one_simulated_cycle": {"about": "Cycle 100 of rev-vdW-DF2's simulation at 250 °C, on each nm². Only the largest amounts are given.", "doses": [{"dose": "Ni(dmap)2", "gases_given_off_less_taken_up": {"CH3N(CH3)CH2C(CH3)O(g)": 5.1, "H2(g)": 4.9, "Ni(dmap)2(g)": -2.9, "CO2(g)": 2.0, "H2O(g)": 1.0, "HCN(g)": 0.62, "CO(g)": 0.012}, "left_after_its_purge": {"O*": 4.8, "CN*": 0.53, "CO*": 0.34, "NO*": 0.21}}, {"dose": "O2", "gases_given_off_less_taken_up": {"O2(g)": -2.7, "CO2(g)": 0.47, "H2O(g)": 0.011}, "left_after_its_purge": {"O*": 9.5, "CN*": 0.53, "NO*": 0.26}}]}, "simulated_window_up_to_400_°C": {"rev-vdW-DF2": "none", "r²SCAN+rVV10": "225 to 400 °C", "optB88-vdW": "none", "RPBE": "none", "agreement": "The functionals disagree on whether there is one.", "rev-vdW-DF2, if every adsorbate crowds every other": "none", "what the precursor's own deposition leaves of each window if its carbon can also become graphite with no barrier": {"r²SCAN+rVV10": "none"}, "solids_within_a_cycle": "At 250 °C rev-vdW-DF2 favours solid C after Ni(dmap)2, by 0.85 eV an atom; and NiO after O2, by 0.43 eV an atom. The model keeps such atoms on top, for another dose to remove, so a real film may be less pure, or that solid.", "self-limited growth, without the window's other conditions": {"rev-vdW-DF2": "none", "r²SCAN+rVV10": "200 to 400 °C", "optB88-vdW": "none", "RPBE": "none"}}}